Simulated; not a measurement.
{"reaction": "[CrO₂(OH)₂] + Cl⁻ + H⁺ ⇌ [CrO₂Cl(OH)] + H₂O", "what": "Exchange of hydroxide, oxide or water for Cl⁻, and a proton, to give Cr(VI) with 1 × chloride, at a net charge of 0", "ligand": {"name": "chloride", "as_a_neutral_molecule": "HCl", "SMILES_without_its_movable_protons,_and_with_its_donors_numbered": "[Cl-:1]"}, "about": "An equilibrium in water at 25 °C and infinite dilution, of the sort that decides what wet etches, cleans and polishes dissolve and keep in solution. A complex here has one central atom, and is given in its lowest form found, with whatever number of bound waters that has. Ions and ligands are crossed to fill series, so many of these species would really precipitate, polymerise or react further, or form too slowly to be seen, and none of that is considered.", "series": ["Exchange of hydroxide, oxide or water for Cl⁻, and a proton, to give M(VI) with 1 × chloride, at a net charge of 0", "Exchange of hydroxide, oxide or water for L, with a charge of −1, and a proton, to give Cr(VI) with 1 × L, at a net charge of 0", "Exchange of hydroxide, oxide or water for Cl⁻, and a proton, to give Cr(VI) with n × chloride, at a net charge of 0", "Exchange of hydroxide, oxide or water for Cl⁻, and a proton, to give Cr(VI) with 1 × chloride, at a net charge of q"], "method": {"solvent": "There are two models of the water, both inside a continuum. The fuller one gives each solute 12 explicit outer waters, beyond any that are bound to its centre. The other has no outer waters. The continuum has no hydrogen bonds, and hydrates small or highly charged ions too weakly, so without outer waters a reaction that neutralises charge is often too favourable by many powers of ten.", "structures": "The learned potential OrbMol-v2, with a cheap continuum and corrections from DFT, searched the number of bound waters, the donors, the protons' places, the shape and the conformation. The lowest forms were then relaxed in B3LYP-D4 by PySCF, in C-PCM water with SMD's radii, with def2-SVP on H to F, def2-TZVP on heavier atoms (less the main groups' f functions), and diffuse functions on N, chalcogens and halogens. They were ranked by their free energy in ωB97M-V, the main method, less 8 kJ/mol for each bound water, which is our estimate of its gain from outer waters. The lowest was given outer waters, as were any close second and any likely form with one or two more bound waters, which may last only among outer ones. The lowest of those was then taken, by that method and the potential's vibrations, or by DFT's own where those were in doubt. It's used in every method. The model with no outer waters uses the form from which that cluster was begun, which needn't be its own lowest. Except under its clusters, a species is described below as it is with no outer waters.", "outer_waters": "The learned potential searched about 250 arrangements of the outer waters on that form, and B3LYP-D4 relaxed the whole of the likeliest cluster in which the solute keeps its protons and ligands. Its vibrations are from one-sided differences of DFT's forces, less the potential's estimate of their anharmonic error. A solute X has the chemical potential of X(H₂O)₁₂, less that of (H₂O)₁₂ at a twelfth of the liquid's concentration. One minimum so stands for the liquid's many arrangements. Bound waters may come off as it relaxes, which leaves more than 12 outer ones, and those further ones are subtracted at water's own chemical potential. The solute's conformation isn't searched again among the waters, so it may keep an inner hydrogen bond that they would really open. A free ligand, or an ion with only water's ligands, usually has the mean of two or three independent searches. Any CCSD(T) value with outer waters is ωB97M-V's, plus what CCSD(T) changes in the reaction without them, in which each proton is for this counted as H₃O⁺ less H₂O. There is none if a species has another form among the waters.", "free_energies": "All methods share the terms for nuclear motion: a rigid rotor with B3LYP-D4's unscaled harmonic vibrations, from differences of its forces, with Grimme's free-rotor entropy for modes under about 100 cm⁻¹. Small imaginary wavenumbers, which waters' nearly free turns often give, count as real. The terms include the spin's multiplicity and the symmetry number, which for a complex and its clusters is that of its donors on the nearest ideal polyhedron, halved if it's chiral and its ligand isn't. A linear complex has the whole molecule's, if that is larger. Other forms, conformers and orbital degeneracy aren't counted. Solutes are at 1 mol/L, and water is the pure liquid.", "stand_ins": "So it searched again, with a closed-shell element standing in for the centre, for the outer waters of [CrO₂(OH)₂], and for the outer waters of [CrO₂Cl(OH)]. DFT relaxed both results with the real element, and the second was taken if it was clearly lower or a new form.", "energies": "Final energies are single points by PySCF, in the def2-TZVPD basis with density fitting, in SMD's continuum of water at 25 °C, with SMD18's radii for Br and I and at least 2 Å for each metal. Elements past Kr have def2's scalar-relativistic core potentials, and there is no other relativity, no spin–orbit coupling and no counterpoise correction. The second continuum is C-PCM, with 1.2 times the van der Waals radii (1.32 Å for H, and at least 2.4 Å for metals) and no surface tensions. The values in a vacuum are on the same structures. There most ions with two or more negative charges don't bind their last electrons, which only the basis holds in. CCSD(T) is a composite estimate of its basis limit in a vacuum, with ωB97M-V's solvation energy added: Hartree–Fock in quadruple zeta, MP2's correlation extrapolated from triple and quadruple zeta (both by PySCF), and Psi4's DLPNO-CCSD(T) less its local MP2 in triple zeta, with its normal cut-offs, but for a tight one on pairs and looser ones on triples. The bases are jun-cc-pV(n+d)Z for H, B to F and Al to Cl, cc-pwCVnZ for the d block, and aug-cc-pwCVnZ less its highest diffuse shell for the heavier p block, with core potentials from Cu on. The d block's outer cores and the heavier p block's d shells are correlated, and other cores are frozen. On 14 small reactions of ours, the local approximation was 0.014 eV (0.6% of their mean size) from canonical CCSD(T) on average, and at most 0.04 eV (3%), and bound every complex a little too weakly. The local approximation can err more for a metal's oxo ions than for other species. On seven such reactions it was within 0.04 eV of canonical CCSD(T) for four, and off by 1.0, 2.2 and 2.3 powers of ten for the rest, the last being for HMnO₄'s pKa with no outer waters, which it puts at −2.0 against the canonical −4.3 (about 50% off).", "water": "With outer waters, a water molecule's chemical potential is the step from (H₂O)₁₂ to (H₂O)₁₃, by the means of about 16 searches of each. Without them, it's that of one molecule in the continuum, at 55.34 mol/L.", "protons": "With outer waters, the proton's chemical potential is calculated, as the step from (H₂O)₁₂ to H⁺(H₂O)₁₂. Without them it isn't calculated: its hydration free energy is −1112.5 kJ/mol, which Tissandier and colleagues derived from measurements (as given by Kelly, Cramer and Truhlar, J. Phys. Chem. B 111, 408).", "properties": "Charges, spins and Wiberg's bond orders are of ωB97M-V's orbitals in SMD, in intrinsic atomic orbitals that are built on the free atoms' Hartree–Fock orbitals. The frontier levels are that calculation's too, where the lowest empty one is often a diffuse state, and the dipole is about the centre of mass.", "tests": "Of 464 species that were searched again with twice the starts, 13 came out over 14 kJ/mol lower with outer waters, which is 2.5 powers of ten in a constant, and 13 as much higher. The largest fall was 25 kJ/mol. Of 925 searches of outer waters on ions that had several, 1 ended over 25 kJ/mol above their middle one, or the lower of two. Such a stray is left out, but wouldn't be noticed in a complex with a ligand, which nearly always has only one. In 189 reactions with no outer waters, ωB97M-V/def2-QZVPPD was 2.9 kJ/mol from the main method on average (4.2% of their free energies' mean size). In 189 reactions with no outer waters, ωB97M-V by Psi4 was 0.9 kJ/mol from the main method on average (1.3% of their free energies' mean size).", "runs": "The runs below include those on rival forms, whose warnings needn't apply to the forms that are used."}, "doubts": ["Some of these results are doubtful; see the notes after them."], "no_value_with_outer_waters": "No cluster of [CrO₂Cl(OH)] lasted in DFT: in 5 attempts, a hydroxide or hydronium ion split off.", "results": [{"model": "with no outer waters", "equation": "[CrO₂(OH)₂] + Cl⁻ + H⁺ ⇌ [CrO₂Cl(OH)] + H₂O", "known_error": "We found too few measured constants of this sort to check it. As a rough guide, this is the check of our binding constants. Against 553 binding constants that were measured, or follow from measured constants, ωB97M-V's values with no outer waters were 9.3 powers of ten off on average (185% of their mean size), with a mean error of +9.3.", "log₁₀ K of exchange": {"ωB97M-V": 1.7, "PBE0-D3(BJ)": 4.8, "r²SCAN-D4": 3.3, "LC-ωPBE-D3(BJ)": 4.8}, "in_another_continuum": {"ωB97M-V in C-PCM": -2.5}}], "free_energy's_parts_kJ_per_mol": {"ωB97M-V energy in a vacuum": -1423.8, "ωB97M-V SMD solvation": 259.7, "the protons' cited hydration": 1112.5, "B3LYP-D4 nuclear motion, with spin and symmetry": 41.6, "total with no outer waters": -9.9}, "species": [{"species": "[CrO₂(OH)₂]", "spin": "singlet", "coordination_number": 4, "shape": "tetrahedral", "bonds_to_the_centre": [{"donor": "O", "B3LYP-D4_lengths_Å": [1.563, 1.567], "ωB97M-V_bond_orders": [1.8, 1.78]}, {"donor": "OH", "B3LYP-D4_lengths_Å": [1.745, 1.745], "ωB97M-V_bond_orders": [0.86, 0.86]}], "ωB97M-V_charges_e": {"Cr": 1.5, "OH, on average": -0.29, "O, on average": -0.46}, "most_positive_proton": {"on": "O", "ωB97M-V_charge_e": 0.434, "B3LYP-D4_bond_length_Å": 0.977}, "ωB97M-V_levels_eV": {"highest filled": -11.631, "lowest empty": -1.457}, "ωB97M-V_dipole_D": 4.9, "ωB97M-V_SMD_solvation_energy_kJ_per_mol": -52.8, "CCSD_T1_diagnostic": 0.0364, "B3LYP-D4_zero_point_energy_kJ_per_mol": 88.1, "symmetry_number": 2, "searched": {"relaxations by the learned potential": 264, "constitutions ranked by DFT": 10, "forms that DFT began to relax": 7}, "its_clusters_with_outer_waters": [{"hydrogen_bonds_given_to_the_outer_waters": 2, "hydrogen_bonds_taken_from_them": 3, "ωB97M-V_charge_on_them_e": 0.17, "B3LYP-D4_bonds_to_the_centre_Å": {"O": [1.57, 1.574], "OH": [1.712, 1.745]}, "ωB97M-V_chemical_potential_less_that_with_no_outer_waters_kJ_per_mol": 12.2}, {"hydrogen_bonds_given_to_the_outer_waters": 2, "hydrogen_bonds_taken_from_them": 3, "ωB97M-V_charge_on_them_e": 0.18, "B3LYP-D4_bonds_to_the_centre_Å": {"O": [1.571, 1.579], "OH": [1.722, 1.729]}, "ωB97M-V_chemical_potential_less_that_with_no_outer_waters_kJ_per_mol": 8.1}]}, {"species": "Cl⁻", "spin": "singlet", "ωB97M-V_most_negative_donor's_charge_e": -1.0, "ωB97M-V_levels_eV": {"highest filled": -8.9, "lowest empty": 2.17}, "ωB97M-V_dipole_D": 0.0, "ωB97M-V_SMD_solvation_energy_kJ_per_mol": -269.7, "CCSD_T1_diagnostic": 0.0066, "B3LYP-D4_zero_point_energy_kJ_per_mol": 0.0, "symmetry_number": 1, "its_clusters_with_outer_waters": [{"hydrogen_bonds_given_to_the_outer_waters": 0, "hydrogen_bonds_taken_from_them": 4, "ωB97M-V_charge_on_them_e": -0.25, "ωB97M-V_chemical_potential_less_that_with_no_outer_waters_kJ_per_mol": -32.2}, {"hydrogen_bonds_given_to_the_outer_waters": 0, "hydrogen_bonds_taken_from_them": 4, "ωB97M-V_charge_on_them_e": -0.27, "ωB97M-V_chemical_potential_less_that_with_no_outer_waters_kJ_per_mol": -30.5}, {"hydrogen_bonds_given_to_the_outer_waters": 0, "hydrogen_bonds_taken_from_them": 4, "ωB97M-V_charge_on_them_e": -0.26, "ωB97M-V_chemical_potential_less_that_with_no_outer_waters_kJ_per_mol": -31.9}]}, {"species": "[CrO₂Cl(OH)]", "spin": "singlet", "coordination_number": 4, "shape": "tetrahedral", "bonds_to_the_centre": [{"donor": "Cl", "B3LYP-D4_lengths_Å": [2.151], "ωB97M-V_bond_orders": [0.76]}, {"donor": "O", "B3LYP-D4_lengths_Å": [1.558, 1.56], "ωB97M-V_bond_orders": [1.84, 1.83]}, {"donor": "OH", "B3LYP-D4_lengths_Å": [1.725], "ωB97M-V_bond_orders": [0.94]}], "ωB97M-V_charges_e": {"Cr": 1.38, "Cl": -0.35, "O, on average": -0.4, "OH": -0.22}, "most_positive_proton": {"on": "O", "ωB97M-V_charge_e": 0.446, "B3LYP-D4_bond_length_Å": 0.98}, "ωB97M-V_levels_eV": {"highest filled": -11.577, "lowest empty": -2.078}, "ωB97M-V_dipole_D": 3.56, "ωB97M-V_SMD_solvation_energy_kJ_per_mol": -31.9, "CCSD_T1_diagnostic": 0.035, "B3LYP-D4_zero_point_energy_kJ_per_mol": 57.1, "symmetry_number": 1, "searched": {"relaxations by the learned potential": 132, "constitutions ranked by DFT": 2, "forms that DFT began to relax": 6}, "B3LYP-D4_harmonic_wavenumbers_cm⁻¹": "185 219 278 293 373 402 460 744 787 1065 1073 3664", "B3LYP-D4_atoms_Å": "Cr 0.000 0.000 0.000; Cl -1.263 1.741 -0.022; O 1.206 0.292 0.941; O 0.518 -0.356 -1.607; O -0.831 -1.205 0.541; H 1.373 0.026 -1.896"}], "notes_on_the_results": {"doubts": ["[CrO₂(OH)₂]: CCSD's T1 diagnostic is large, at 0.036, so CCSD(T) is less sure than usual.", "[CrO₂(OH)₂]: Other clusters with outer waters were dropped as DFT relaxed them (in 6 attempts, a hydroxide or hydronium ion split off), so any that lasted may be untypical.", "[CrO₂Cl(OH)]: CCSD's T1 diagnostic is large, at 0.035, so CCSD(T) is less sure than usual."]}, "run_times": ["a search by a learned potential (OrbMol-v2, with a cheap continuum), with single points by B3LYP-D4 in C-PCM water in PySCF, 2 runs (3 to 13 atoms): 18 to 126 s each on 8 vCPUs (AMD EPYC).", "relaxation of the likeliest forms by B3LYP-D4 in C-PCM water, in PySCF, 4 runs (3 to 10 atoms): 17 to 197 s each on 4 vCPUs (AMD EPYC).", "a search by a learned potential (OrbMol-v2, with a cheap continuum), with single points and forces by B3LYP-D4 in C-PCM water in PySCF, 2 runs (9 to 13 atoms): 85 to 96 s each on 8 vCPUs (AMD EPYC, Intel Xeon).", "vibrations by B3LYP-D4 in C-PCM water, in PySCF, 3 runs (3 to 7 atoms): 5 to 105 s each on 4 vCPUs (AMD EPYC).", "def2-TZVPD single points in PySCF, in four functionals in SMD water, and in ωB97M-V also in C-PCM and a vacuum, 5 runs (1 to 10 atoms): 9 to 227 s each on 4 vCPUs (AMD EPYC).", "a search for forms with more bound waters by a learned potential (OrbMol-v2, with a cheap continuum), with single points by B3LYP-D4 in C-PCM water in PySCF, 2 runs (9 to 10 atoms): 20 to 23 s each on 8 vCPUs (AMD EPYC).", "a search of outer waters by a learned potential (OrbMol-v2, with a cheap continuum), 7 runs (37 to 43 atoms): 416 to 734 s each on 32 vCPUs (AMD EPYC, Intel Xeon).", "relaxation with outer waters by B3LYP-D4 in C-PCM water, in PySCF, 11 runs (37 to 43 atoms): 310 to 2,884 s each on 16 vCPUs (AMD EPYC, Intel Xeon).", "a search of outer waters by a learned potential (OrbMol-v2, with a cheap continuum), with a closed-shell stand-in for the centre, 4 runs (42 to 43 atoms): 817 to 998 s each on 32 vCPUs (AMD EPYC).", "vibrations with outer waters by B3LYP-D4 in C-PCM water, in PySCF, 5 runs (37 to 43 atoms): 642 to 2,006 s each on 32 vCPUs (AMD EPYC, Intel Xeon).", "def2-TZVPD single points in PySCF, in three functionals in SMD water, 2 runs (43 atoms): 872 to 1,021 s each on 16 vCPUs (AMD EPYC).", "single point by B3LYP-D4 in C-PCM water, in PySCF (1 atoms): 11 s on 4 vCPUs (AMD EPYC).", "def2-TZVPD single points in PySCF, in three functionals in SMD water, 3 runs (37 atoms): 535 to 639 s each on 8 vCPUs (AMD EPYC, Intel Xeon)."]}